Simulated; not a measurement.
{"formula": "La2Ga2Ge", "space_group": "C2/m", "property": "orbital make-up of the electronic states", "method": {"name": "r²SCAN, with Löwdin's projections of the states", "program": "our DFT code", "known_error": "In our tests on 61 crystals, our DFT code and VASP agreed within 0.05 eV on a centre and 1 point on a share nine times in ten, but another choice of orbitals often changes a share by 10 to 60% of itself, and typically moves a centre by 0.1 eV, or by 0.3 for an early metal's d and 0.7 for a metal's p."}, "notes": ["Our DFT code projects the states on free atoms' orbitals, made orthogonal by Löwdin's method, and our own script averages over energy, so counts and shares are approximate.", "A shell's centre is the mean energy of the middle 80% of its filled states, over all its element's atoms, and its marks are the means around their 10% and 90% points. Its count includes its share of the bonds, so a formally empty shell has one too.", "Energies are from the Fermi level, and states are counted down to −12 eV, or −17 for La 5d, Ga 4s, Ga 4p, Ge 4s and Ge 4p. A shell may have gaps between its marks, so its centre is a mean and needn't be a level. Weight in a distant band can pull a mark far out, and the centre too.", "Densities of states are of both spins, and are converged to about 5%, except beside narrow peaks and in dips. Those at the Fermi level are averaged over about 0.1 eV, so beside a steep edge they take in its tail.", "The rest of the states lies in shells that aren't named, such as most elements' outer s, or in no orbital, as between the atoms. Most metals' empty p shells aren't projected on, so their neighbours' counts and shares take in part of that weight.", "The d shell of La is wide enough to take in part of the neighbours' states, so its weight in the filled states and at the Fermi level can be too high.", "The f shell of La is empty in the free atom, so its count is mixed in from other states, and its weight in the filled states and at the Fermi level depends much on the projection."], "caution": "The crystal's structure or ground state is in some doubt; see the notes after the results.", "values": {"filled_shells": {"La 5d": {"electrons_per_atom": 2.1, "centre_eV": -1.83, "lower_mark_eV": -6.6, "upper_mark_eV": -0.2}, "La 4f": {"electrons_per_atom": 0.1, "centre_eV": -1.5, "lower_mark_eV": -4.9, "upper_mark_eV": -0.2}, "Ga 4s": {"electrons_per_atom": 1.1, "centre_eV": -6.27, "lower_mark_eV": -9.2, "upper_mark_eV": -3.1}, "Ga 4p": {"electrons_per_atom": 2.1, "centre_eV": -2.22, "lower_mark_eV": -7.0, "upper_mark_eV": -0.5}, "Ge 4s": {"electrons_per_atom": 1.2, "centre_eV": -8.84, "lower_mark_eV": -10.0, "upper_mark_eV": -4.7}, "Ge 4p": {"electrons_per_atom": 2.8, "centre_eV": -2.81, "lower_mark_eV": -6.4, "upper_mark_eV": -1.2}}, "states_at_the_fermi_level_per_eV_per_atom": 0.55, "mean_states_per_eV_per_atom_in_ranges_from_the_fermi_level": {"−1.5 to 0 eV": 0.64, "−0.3 to 0 eV": 0.59, "0 to 0.3 eV": 0.54, "0 to 1.5 eV": 0.63}, "shares_at_the_fermi_level_percent": {"La 5d": 62, "Ga 4p": 21, "La 4f": 5, "Ge 4p": 4, "Ga 4s": 2, "Ge 4s": 1, "the rest": 5}, "states_at_the_fermi_level_per_eV_per_atom_of_its_element": {"La 5d": 0.85, "La 4f": 0.072, "Ga 4s": 0.022, "Ga 4p": 0.29, "Ge 4s": 0.034, "Ge 4p": 0.12}}, "structure": {"cell": {"a": 11.467, "b": 4.312, "c": 11.256, "beta": 114.2}, "sites": [["La", "4i", 0.0971, 0, 0.4031], ["La", "4i", 0.2928, 0, 0.8592], ["Ga", "4i", 0.0115, 0, 0.8974], ["Ga", "4i", 0.3662, 0, 0.377], ["Ge", "4i", 0.4277, 0, 0.1824]], "relaxed_in": "r²SCAN", "starting_structure": "a calculated one from the Alexandria database"}, "ground_state": {"method": "r²SCAN", "program": "our DFT code", "energy_above_hull_meV_per_atom": 92, "magnetic_order": "none"}, "notes_on_the_results": {"notes": ["Within 1.5 eV of the Fermi level the density of states, per eV and atom and averaged over about 0.1 eV, is highest (1.05) at the upper end of that range. Within 1.5 eV of the Fermi level it is lowest (0.43) at +0.80 eV.", "The remaining notes are on the crystal's structure and ground state.", "Another structure of this formula, one built by analogy with a form of La₂Al₂Ge, in space group Cmcm, lies 81 meV per atom below the crystal."]}, "run_times": {"this_property": ["Our DFT code, r²SCAN single point with density of states (10 atoms, 9×9×9 k-mesh, 17×17×17 k-mesh for the density of states): 4.6 min on 16 vCPUs (Intel Xeon)."]}}